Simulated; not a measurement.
{"formula": "Nb", "space_group": "Fddd", "property": "Bader charges", "method": {"name": "r²SCAN, with Bader's analysis of the density", "program": "our DFT code", "known_error": "In our tests on over 100 crystals, our DFT code's and VASP's mean charges of an element differed by 0.01 e in the median, and by about 0.3 e at most, in perchlorates, where our DFT code's match a calculation with all the electrons."}, "notes": ["A Bader charge is not an oxidation state: in a salt it's usually smaller, and in an alloy it also counts how the atoms share the space.", "Our own script averages the atoms' charges, and gives any maximum of the density on a bond between two like atoms of a non-metal or metalloid to those atoms.", "Electrons between the atoms, as in an electride, count as an atom's unless the density has a maximum there."], "caution": "The crystal's structure or ground state is in some doubt; see the notes after the results.", "structure": {"origin_choice": 2, "cell": {"a": 2.743, "b": 5.41, "c": 9.892}, "sites": [["Nb", "8a", 0.125, 0.125, 0.125]], "relaxed_in": "r²SCAN", "starting_structure": "a calculated one from the Alexandria database"}, "values": {"mean_charges_e": {"Nb": 0.0}, "mean_basin_volumes_Å3": {"Nb": 18.4}}, "ground_state": {"method": "r²SCAN", "program": "our DFT code", "energy_above_hull_meV_per_atom": 142, "magnetic_order": "none"}, "notes_on_the_results": {"notes": ["The remaining notes are on the crystal's structure and ground state.", "Another structure of this formula, a measured one (COD 9008546) in space group Im-3m, lies 142 meV per atom below the crystal."]}, "run_times": {"this_property": ["Our DFT code, r²SCAN single point with Bader charges (2 atoms, 6,144 k-points): 14 s on 4 vCPUs (AMD EPYC)."]}}